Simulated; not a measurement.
{"material": "Pt₇Cu on c-BN(001)", "family": "contacts to nitride semiconductors", "design": {"semiconductor": "c-BN", "face": "(001)", "contact": "Pt7Cu"}, "name": "Pt₇Cu on c-BN(001)", "semiconductor": "c-BN", "semiconductor_face": "(001)", "contact": "Pt7Cu", "contact_structure": "relaxed from COD 9017665", "contact_space_group": "Fm-3m", "spin": "none, so any magnetic order is left out", "terminating_element": null, "segregated_element": null, "method": "Periodic cells of alternating semiconductor and contact, each with two interfaces and its own orientation of the contact, which takes the strain. The learned potential PET-MAD chose each cell's endings and arrangement. Our DFT code then relaxed all but the semiconductor's middle in r²SCAN (PAW, 480 eV). A barrier joins r²SCAN's Fermi level to the bulk's HSE06 band edges through the electrostatic potential in that middle, with spin–orbit coupling in the valence edge. It and the interface energy are means of the cell's two interfaces. The interface energy is against the bulk semiconductor and the strained contact, whose strain energy is the learned potential's, at the chemical potentials given, which are in the middle of any range that is left free, and against the pure element for any added atoms. That with no reservoir has each cell at the potentials that favour it least, of those that the two crystals allow. A relaxation has settled once its forces are under 0.12 eV/Å and the next step promises under 0.03 eV, or once they are under 0.35 eV/Å and two steps have gained under 0.03 eV.", "check_against_measurements": {"summary": "This method failed its comparison with measurements on such contacts. Against published electron barriers of 13 contacts on GaN and AlN, it was 1.16 eV off (root mean square), though studies of n-type and p-type layers differ by more than that among themselves. Within one study, the difference between two contacts was 1.00 eV off, which is worse than the 0.42 eV of predicting none. AlGaN₂, BN, most compounds and interface energies are unchecked. That comparison came before the search was made to favour stoichiometric faces, and a rerun of most of its cases was still worse than predicting none. The calculated gaps of GaN and AlN are 3.15 and 5.61 eV, against a measured 3.43 (Liu et al., MRS Proceedings) and 6.02 (Physical Review B 82, 075208, 2010). So these values are this method's, and aren't known to be a real contact's.", "properties": {}}, "notes": ["with one cell, the barrier is that of the arrangement found, and another search could give a different one", "every interface is clean and at 0 K; the search lets the outer 3 to 4 Å of each crystal mix, which for a reactive metal can take up most or all of the contact, as that may be only 11 Å thick", "the search is short and can miss the lowest arrangement, and the barriers have no image lowering or band bending", "the k-mesh is shifted to leave out the zone's centre, so states at a band's very edge aren't sampled; a negative barrier means that the Fermi level lies in the band, and its size is rough", "VASP supplied the band edges' small steps from the k-mesh to the true extrema, and the spin–orbit shift", "in choosing the cells, any more or less N than a stoichiometric face has was priced at whichever end of the semiconductor's range of chemical potentials favours it least"], "electron_barrier_eV": 3.1, "hole_barrier_eV": 2.68, "hse06_band_gap_eV": 5.78, "interface_energy_J_per_m2": 3.97, "interface_energy_with_no_reservoir_J_per_m2": 4.65, "values_are": "means over the cells", "cells_without_a_result": 0, "barrier_standard_error_eV": 0.37, "barrier_standard_error_is": "from the difference between a cell's two interfaces", "chemical_potentials_against_the_elements_eV": {"B": -1.32, "N": -1.32, "Pt": -0.05, "Cu": -0.36}, "cells": [{"contact_face": "(100)", "contact_strains_percent": [3.5, 3.5], "area_angstrom2": 32.6, "formula": "B47Cu4N45Pt25", "electron_barrier_eV": 3.1, "hole_barrier_eV": 2.68, "interface_energy_J_per_m2": 3.97, "rough_electron_barriers_at_the_semiconductors_upper_and_lower_faces_from_the_field_in_its_middle_eV": [2.73, 3.47], "k_mesh": [6, 6, 1], "largest_force_eV_per_angstrom": 0.301, "relaxation_settled": true, "thickest_mixed_layer_angstrom": 0.0, "contact_atoms": 29, "contact_atoms_over_3.6_angstrom_from_the_semiconductors": 18, "structure_from_the_learned_potential": {"lattice_angstrom": [[2.555, 5.11, 0.0], [-5.11, 2.555, 0.0], [0.668, 0.018, 30.747]], "species": ["Cu", "Pt", "Pt", "Pt", "Pt", "Pt", "Pt", "Pt", "B", "B", "B", "N", "N", "N", "N", "N", "B", "B", "B", "B", "B", "N", "N", "N", "N", "N", "B", "B", "B", "B", "B", "N", "N", "N", "N", "N", "B", "B", "B", "B", "B", "N", "N", "N", "N", "N", "B", "B", "B", "B", "B", "N", "N", "N", "N", "N", "B", "B", "B", "B", "B", "N", "N", "N", "N", "N", "B", "B", "B", "B", "B", "N", "N", "N", "N", "N", "B", "B", "B", "B", "B", "N", "N", "N", "N", "N", "B", "B", "B", "B", "B", "N", "N", "N", "N", "N", "B", "B", "B", "B", "Cu", "Pt", "Pt", "Pt", "Pt", "Pt", "Pt", "Cu", "Pt", "Pt", "Pt", "Pt", "Pt", "Pt", "Cu", "Pt", "Pt", "Pt", "Pt", "Pt", "Pt"], "cartesian_positions_angstrom": [[-1.833, 5.228, -12.432], [0.52, 4.051, -12.287], [-3.096, 2.969, -12.236], [-0.468, 1.606, -12.124], [-2.616, 6.724, -10.595], [0.049, 6.124, -10.591], [-0.845, 3.791, -9.718], [-4.237, 3.872, -9.676], [-1.278, 6.387, -8.951], [1.194, 3.862, -8.946], [-1.195, 1.253, -8.934], [-1.263, 5.153, -8.119], [-3.84, 2.509, -8.114], [1.265, 2.642, -8.104], [-1.266, 2.474, -8.109], [1.278, 5.112, -8.076], [-2.545, 2.577, -7.244], [-2.564, 5.086, -7.251], [-0.001, 2.557, -7.2], [-0.004, 5.121, -7.188], [-2.543, 7.659, -7.19], [-2.556, 3.837, -6.335], [-2.556, 1.281, -6.306], [-2.549, 6.381, -6.316], [-0.01, 3.842, -6.307], [0.012, 1.27, -6.308], [-1.283, 3.837, -5.416], [-1.269, 1.281, -5.408], [1.279, 3.834, -5.412], [-1.275, 6.389, -5.41], [-3.827, 3.837, -5.415], [-1.275, 5.114, -4.509], [1.28, 5.11, -4.508], [-1.27, 2.56, -4.51], [-3.828, 2.557, -4.51], [1.28, 2.559, -4.509], [0.003, 5.11, -3.612], [-2.547, 2.553, -3.614], [-2.552, 5.112, -3.613], [0.005, 0.003, -3.613], [0.006, 2.554, -3.61], [0.0, 6.387, -2.71], [-2.555, 3.832, -2.71], [-2.555, 6.387, -2.71], [0.0, 1.278, -2.71], [0.0, 3.832, -2.71], [1.278, 3.832, -1.807], [-1.278, 1.278, -1.807], [-1.278, 3.832, -1.807], [-1.278, 6.387, -1.807], [-3.832, 3.832, -1.807], [1.278, 5.11, -0.903], [-1.278, 2.555, -0.903], [-1.278, 5.11, -0.903], [-3.832, 2.555, -0.903], [-3.832, 5.11, -0.903], [-2.555, 5.11, 0.0], [0.0, 0.0, 0.0], [0.0, 2.555, 0.0], [0.0, 5.11, 0.0], [-2.555, 2.555, 0.0], [-2.555, 6.387, 0.903], [0.0, 1.278, 0.903], [0.0, 3.832, 0.903], [0.0, 6.387, 0.903], [-2.555, 3.832, 0.903], [-1.278, 3.832, 1.807], [-1.278, 6.387, 1.807], [-3.832, 3.832, 1.807], [1.278, 3.832, 1.807], [-1.278, 1.278, 1.807], [-1.278, 5.11, 2.71], [-3.832, 2.555, 2.71], [-3.832, 5.11, 2.71], [1.278, 5.11, 2.71], [-1.278, 2.555, 2.71], [-0.004, 2.553, 3.594], [0.003, 5.113, 3.605], [-2.552, 2.554, 3.611], [-2.554, 5.103, 3.604], [0.001, -0.006, 3.599], [-0.003, 1.273, 4.486], [0.01, 3.843, 4.501], [-2.56, 6.373, 4.513], [-2.553, 3.83, 4.515], [0.001, 6.383, 4.525], [-3.847, 3.812, 5.381], [1.28, 3.84, 5.384], [-1.266, 3.823, 5.396], [-1.274, 1.285, 5.406], [-1.274, 6.398, 5.428], [-1.175, 2.545, 6.248], [-3.927, 2.574, 6.264], [-3.813, 5.109, 6.319], [1.264, 5.088, 6.384], [-1.277, 5.119, 6.4], [0.006, 2.702, 7.07], [-2.541, 7.609, 7.126], [-2.567, 5.004, 7.183], [0.0, 5.039, 7.309], [-2.538, 2.8, 7.677], [-0.346, 3.418, 8.894], [-2.056, 7.408, 9.056], [-2.947, 4.845, 9.154], [0.491, 5.954, 9.161], [-2.48, 2.87, 10.992], [0.039, 1.612, 11.009], [-1.22, 5.416, 11.068], [1.322, 4.125, 11.064], [-3.13, 4.767, 12.899], [-4.412, 2.236, 12.891], [-0.572, 3.485, 12.914], [-1.867, 0.961, 12.894], [1.354, 4.155, 14.759], [0.071, 1.549, 14.747], [-1.218, 5.425, 14.754], [-2.522, 2.852, 14.758], [-1.822, 0.968, 16.633], [-0.571, 3.436, 16.53], [-4.424, 2.222, 16.682], [-3.144, 4.769, 16.61]]}, "structure_relaxed_in_r2scan": {"lattice_angstrom": [[2.555, 5.11, 0.0], [-5.11, 2.555, 0.0], [0.696, -0.278, 30.486]], "species": ["Cu", "Pt", "Pt", "Pt", "Pt", "Pt", "Pt", "Pt", "B", "B", "B", "N", "N", "N", "N", "N", "B", "B", "B", "B", "B", "N", "N", "N", "N", "N", "B", "B", "B", "B", "B", "N", "N", "N", "N", "N", "B", "B", "B", "B", "B", "N", "N", "N", "N", "N", "B", "B", "B", "B", "B", "N", "N", "N", "N", "N", "B", "B", "B", "B", "B", "N", "N", "N", "N", "N", "B", "B", "B", "B", "B", "N", "N", "N", "N", "N", "B", "B", "B", "B", "B", "N", "N", "N", "N", "N", "B", "B", "B", "B", "B", "N", "N", "N", "N", "N", "B", "B", "B", "B", "Cu", "Pt", "Pt", "Pt", "Pt", "Pt", "Pt", "Cu", "Pt", "Pt", "Pt", "Pt", "Pt", "Pt", "Cu", "Pt", "Pt", "Pt", "Pt", "Pt", "Pt"], "cartesian_positions_angstrom": [[-1.891, 5.408, -12.542], [0.57, 4.315, -12.392], [-3.203, 3.08, -12.246], [-0.469, 2.038, -11.82], [-2.644, 6.74, -10.594], [0.008, 6.181, -10.605], [-0.889, 3.851, -9.724], [-4.186, 3.83, -9.672], [-1.283, 6.397, -8.938], [1.171, 3.854, -8.954], [-1.19, 1.246, -8.955], [-1.268, 5.165, -8.12], [-3.839, 2.51, -8.101], [1.259, 2.631, -8.114], [-1.274, 2.47, -8.122], [1.274, 5.106, -8.079], [-2.555, 2.577, -7.251], [-2.56, 5.096, -7.259], [-0.009, 2.551, -7.224], [-0.013, 5.12, -7.196], [-2.547, 7.653, -7.194], [-2.56, 3.843, -6.339], [-2.553, 1.283, -6.314], [-2.557, 6.38, -6.307], [-0.013, 3.833, -6.315], [0.007, 1.27, -6.311], [-1.286, 3.838, -5.427], [-1.278, 1.275, -5.418], [1.27, 3.826, -5.417], [-1.275, 6.386, -5.418], [-3.831, 3.833, -5.422], [-1.276, 5.112, -4.512], [1.274, 5.106, -4.514], [-1.275, 2.556, -4.52], [-3.833, 2.553, -4.513], [1.275, 2.555, -4.51], [-0.0, 5.11, -3.612], [-2.552, 2.554, -3.617], [-2.555, 5.11, -3.615], [-0.003, 0.0, -3.615], [-0.003, 2.555, -3.612], [0.0, 6.387, -2.71], [-2.555, 3.832, -2.71], [-2.555, 6.387, -2.71], [0.0, 1.278, -2.71], [0.0, 3.832, -2.71], [1.278, 3.832, -1.807], [-1.278, 1.278, -1.807], [-1.278, 3.832, -1.807], [-1.278, 6.387, -1.807], [-3.832, 3.832, -1.807], [1.278, 5.11, -0.903], [-1.278, 2.555, -0.903], [-1.278, 5.11, -0.903], [-3.832, 2.555, -0.903], [-3.832, 5.11, -0.903], [-2.555, 5.11, 0.0], [0.0, 0.0, 0.0], [0.0, 2.555, 0.0], [0.0, 5.11, 0.0], [-2.555, 2.555, 0.0], [-2.555, 6.387, 0.903], [0.0, 1.278, 0.903], [0.0, 3.832, 0.903], [0.0, 6.387, 0.903], [-2.555, 3.832, 0.903], [-1.278, 3.832, 1.807], [-1.278, 6.387, 1.807], [-3.832, 3.832, 1.807], [1.278, 3.832, 1.807], [-1.278, 1.278, 1.807], [-1.278, 5.11, 2.71], [-3.832, 2.555, 2.71], [-3.832, 5.11, 2.71], [1.278, 5.11, 2.71], [-1.278, 2.555, 2.71], [-0.001, 2.554, 3.6], [0.002, 5.113, 3.609], [-2.555, 2.554, 3.615], [-2.557, 5.11, 3.609], [0.002, 0.001, 3.602], [-0.013, 1.277, 4.493], [0.007, 3.845, 4.512], [-2.555, 6.381, 4.511], [-2.554, 3.834, 4.516], [-0.005, 6.385, 4.527], [-3.85, 3.814, 5.395], [1.286, 3.832, 5.395], [-1.277, 3.829, 5.416], [-1.278, 1.291, 5.42], [-1.279, 6.399, 5.436], [-1.178, 2.553, 6.254], [-3.939, 2.571, 6.261], [-3.814, 5.106, 6.33], [1.251, 5.091, 6.361], [-1.276, 5.115, 6.391], [0.001, 2.694, 7.097], [-2.555, 7.586, 7.135], [-2.563, 5.064, 7.234], [-0.002, 5.056, 7.311], [-2.552, 2.682, 7.636], [-0.447, 3.348, 8.897], [-2.029, 7.237, 9.009], [-3.011, 4.714, 9.157], [0.516, 5.853, 9.165], [-2.508, 2.748, 10.919], [0.032, 1.482, 10.905], [-1.233, 5.296, 11.019], [1.309, 4.027, 10.993], [-3.158, 4.658, 12.748], [-4.44, 2.096, 12.772], [-0.591, 3.378, 12.78], [-1.883, 0.864, 12.777], [1.319, 4.056, 14.594], [0.051, 1.448, 14.52], [-1.255, 5.3, 14.601], [-2.562, 2.742, 14.58], [-1.815, 0.891, 16.392], [-0.585, 3.289, 16.307], [-4.453, 2.147, 16.434], [-3.206, 4.62, 16.376]]}}], "notes_on_the_results": {"notes": ["the search could add or remove atoms at the chemical potentials given, as if from a reservoir, and the interface energy includes what that gained; had the two crystals been their only source, with pure elements left over, the same cells would give 4.65 J/m², or less if those elements reacted in turn"]}, "run_times": ["structure search with the learned potential PET-MAD (121 atoms): 852 s on 16 vCPUs (AMD EPYC).", "r²SCAN relaxation in our DFT code (121 atoms): 228 s on 16 vCPUs (AMD EPYC).", "r²SCAN single point in our DFT code (121 atoms): 569 s on 16 vCPUs (AMD EPYC)."]}